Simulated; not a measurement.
{"material": "MgCl₂ on H-MoTe₂, parallel", "series": ["One layer on H-MoTe₂, parallel, on a common lattice: the upper layer changes", "MgCl₂ on one layer, parallel, on a common lattice: the lower layer changes"], "method": "Plane-wave PAW DFT in VASP, with static nuclei and a dipole correction, for a free-standing stack. It's relaxed in r²SCAN+rVV10 at 380 eV and 12×12 k-points, and again in each of rev-vdW-DF2, optB86b-vdW and LDA, on that method's own lattice. The layers are strained to one lattice, at which their tensions cancel, so there is no moiré. HSE06-D3(BJ) gives single points on the r²SCAN+rVV10 structures, at 350 eV and 9×9 k-points. Levels are generalised Kohn–Sham ones, on the mesh and the lines of symmetry, or for HSE06 on its mesh and at the main method's edges and valleys. Spin–orbit coupling is left out unless it's named, and starts with spin were tried in r²SCAN+rVV10. Each layer's type of structure is assumed, and it may never have been made in that form. The whole upper layer is shifted along the cell's long diagonal, and at each shift only its mean place in the plane is held. Each stacking keeps its symmetry, which in the hollows is threefold. Barriers and stresses are read from a Fourier series through those energies and slopes. Real bilayers switch by moving their walls, so the barrier gives no coercive field. The FFT grids are set by hand, so that compared runs share them, and VASP warns wherever one is under its accurate size.", "definitions": "In the eclipsed stacking the facing anions lie over each other, and the hollow ones are a third and two thirds of the cell's long diagonal from it. A stacking's letters are its planes' sites from the bottom, with capitals for the anions and a space between layers. Two layers are parallel if the sites run the same way from the first plane of each to its second. The binding energy is against the layers alone on the same lattice, per area of one interface, and a spacing is between the facing planes of atoms. The potential's step is the electrostatic potential in the vacuum above less that below, and so is positive where the dipole points up. An electron's vacuum level is that much higher below than above. The polarisation is the dipole per area, which is ε₀ times the step. The moved electrons are those that cross the middle of a gap as the layers are put together.", "known_errors": ["Against measurements, r²SCAN+rVV10's mean absolute error, as a share of their mean, is 16% for the steps of BN's and four dichalcogenides' parallel stacks of 2 to 6 layers (chiefly Wang et al., arXiv:2108.07659, and Cao et al., arXiv:2407.20303; 14 values, mostly too low; 18% in changes between like cases, with 13 of 16 the right way; mark met); 2.8% for a BN bilayer's steps up to 1.7 GPa (arXiv:2609.30491; 5 values, mostly too high; 13% in changes between like cases, with 10 of 10 the right way; mark met); 6% for the splittings at K between the layers of WSe₂ (2 values; 36% in changes between like cases, with 1 of 1 the right way; mark met); 7% for bilayers' shear modes (10 values, mostly too low; 29% in changes between like cases, with 4 of 4 the right way; mark met); 6% for their breathing modes (7 values, mostly too low; 48% in changes between like cases, with 5 of 5 the right way; mark met); 51% for a shear wall's width in WS₂ (Weston et al., arXiv:1911.12664, who don't define it; 1 value, too high; mark missed); 0.3% for hexagonal layers' lattice constants, against their bulk crystals' (11 values, mostly too high; 2.2% in changes between like cases, with 53 of 53 the right way; mark met); 1.6% for the distances between layers' middles, against their bulk crystals' (13 values, mostly too high; 3.4% in changes between like cases, with 67 of 67 the right way; mark met). The marks are our own, and were set beforehand.", "Barriers and binding energies weren't checked against measurements. In an early sample of these bilayers, the bridge's energy differs from the RPA's by 6% (40 cases, and 30% at worst) in r²SCAN+rVV10, and by 77% (40 cases, mostly above, and 124% at worst) in HSE06-D3(BJ). Neither the RPA nor HSE06-D3(BJ) has its own spacings, on which that energy depends steeply.", "The LDA has no long-range dispersion. Its binding energies in an early sample of bilayers differ from r²SCAN+rVV10's by 34% (144 cases, mostly below, and 50% at worst).", "In an early sample, Quantum ESPRESSO differs from VASP by 7% (47 cases, mostly below, and at worst −9.9 against +1.9 mV) in the step, and 11% (56 cases, mostly below, and 18% at worst) in the bridge's energy. Each such percentage is the sum of the differences' sizes over the sum of the values'. A later case can differ by more than the sample's worst.", "A Janus layer's own step differs between the codes through Quantum ESPRESSO's potentials, which were made for PBE. In one MoSSe layer its step is 11% under VASP's with PseudoDojo's and 5% over with SG15's, while harder potentials move VASP's by under 2%.", "Band edges and gaps weren't checked against measurements. These methods' gaps, HSE06's included, are usually under a free layer's quasiparticle gap."], "layers_from_the_bottom": [{"layer": "H-MoTe₂", "structure": "trigonal prismatic (H)", "r²SCAN+rVV10": {"own_lattice_constant_A": 3.536, "strain_percent": 0.72, "size_of_its_own_step_V": 0.0}}, {"layer": "MgCl₂", "structure": "octahedral (T)", "r²SCAN+rVV10": {"own_lattice_constant_A": 3.613, "strain_percent": -1.41, "size_of_its_own_step_V": 0.0}}], "symmetry": "The two hollow stackings aren't related by symmetry, so they can differ in energy, and their dipoles needn't be opposite.", "lattice_constant_A": {"r²SCAN+rVV10": 3.562, "rev-vdW-DF2": 3.558, "optB86b-vdW": 3.553, "LDA": 3.495}, "binding_energy_in_the_lower_hollow_meV_per_A2": {"r²SCAN+rVV10": 14.12, "LDA": 7.91}, "stackings": {"first hollow": {"sites": "AbA BcA", "spacing_A": {"r²SCAN+rVV10": 3.46, "rev-vdW-DF2": 3.404, "optB86b-vdW": 3.405, "LDA": 3.303}, "potential's_step_mV": {"r²SCAN+rVV10": 162.4, "rev-vdW-DF2": 178.3, "optB86b-vdW": 177.5, "LDA": 182.4, "HSE06-D3(BJ)": 142.8}, "upward_force_left_on_the_upper_layer_eV_per_A_per_cell": {"HSE06-D3(BJ)": -0.083}, "electrons_moved_up_1e12_per_cm2": {"r²SCAN+rVV10": [-3.51]}, "shear_mode_of_rigid_layers_per_cm": {"r²SCAN+rVV10": 16.7, "rev-vdW-DF2": 16.8, "optB86b-vdW": 16.9, "LDA": 17.7}, "breathing_mode_of_rigid_layers_per_cm": {"r²SCAN+rVV10": 33.8, "rev-vdW-DF2": 34.5, "optB86b-vdW": 34.7, "LDA": 33.9}, "gap_eV": {"r²SCAN+rVV10": 1.128, "rev-vdW-DF2": 1.068, "rev-vdW-DF2 with spin–orbit coupling": 0.936, "optB86b-vdW": 1.079, "LDA": 1.181, "HSE06": 1.45}, "valence_and_conduction_edges_against_the_vacuum_above_eV": {"r²SCAN+rVV10": [-4.947, -3.819], "rev-vdW-DF2": [-4.957, -3.888], "rev-vdW-DF2 with spin–orbit coupling": [-4.825, -3.89], "optB86b-vdW": [-4.907, -3.828], "LDA": [-4.998, -3.817], "HSE06": [-5.099, -3.649]}, "their_places": {"r²SCAN+rVV10": ["K, with 100% and 0% on the layers from the bottom", "K, with 100% and 0% on the layers from the bottom"], "rev-vdW-DF2 with spin–orbit coupling": ["K, with 100% and 0% on the layers from the bottom", "K, with 100% and 0% on the layers from the bottom"], "HSE06": ["K, with 100% and 0% on the layers from the bottom", "K, with 100% and 0% on the layers from the bottom"]}}, "second hollow": {"sites": "AbA CaB", "energy_over_the_first_hollow_meV_per_cell": {"r²SCAN+rVV10": 7.27, "optB86b-vdW": 7.66, "LDA": 10.56, "HSE06-D3(BJ)": 9.54}, "spacing_A": {"r²SCAN+rVV10": 3.506, "rev-vdW-DF2": 3.46, "optB86b-vdW": 3.461, "LDA": 3.381}, "potential's_step_mV": {"r²SCAN+rVV10": 161.8, "rev-vdW-DF2": 178.8, "optB86b-vdW": 177.6, "LDA": 179.4, "HSE06-D3(BJ)": 141.9}, "upward_force_left_on_the_upper_layer_eV_per_A_per_cell": {"HSE06-D3(BJ)": -0.08}, "electrons_moved_up_1e12_per_cm2": {"r²SCAN+rVV10": [-3.65]}, "shear_mode_of_rigid_layers_per_cm": {"r²SCAN+rVV10": 14.1, "rev-vdW-DF2": 13.8, "optB86b-vdW": 13.9, "LDA": 13.3}, "breathing_mode_of_rigid_layers_per_cm": {"r²SCAN+rVV10": 32.7, "rev-vdW-DF2": 33.0, "optB86b-vdW": 33.3, "LDA": 31.3}, "gap_eV": {"r²SCAN+rVV10": 1.121, "rev-vdW-DF2": 1.061, "rev-vdW-DF2 with spin–orbit coupling": 0.928, "optB86b-vdW": 1.071, "LDA": 1.171, "HSE06": 1.443}, "valence_and_conduction_edges_against_the_vacuum_above_eV": {"r²SCAN+rVV10": [-4.943, -3.822], "rev-vdW-DF2": [-4.951, -3.89], "rev-vdW-DF2 with spin–orbit coupling": [-4.818, -3.891], "optB86b-vdW": [-4.902, -3.831], "LDA": [-4.994, -3.823], "HSE06": [-5.096, -3.653]}, "their_places": {"r²SCAN+rVV10": ["K, with 100% and 0% on the layers from the bottom", "K, with 100% and 0% on the layers from the bottom"], "rev-vdW-DF2 with spin–orbit coupling": ["K, with 100% and 0% on the layers from the bottom", "K, with 100% and 0% on the layers from the bottom"], "HSE06": ["K, with 100% and 0% on the layers from the bottom", "K, with 100% and 0% on the layers from the bottom"]}}, "bridge": {"sites": "midway between the hollows", "energy_over_the_first_hollow_meV_per_cell": {"r²SCAN+rVV10": 12.91, "LDA": 13.93, "HSE06-D3(BJ)": 20.28}, "spacing_A": {"r²SCAN+rVV10": 3.578, "LDA": 3.445}, "potential's_step_mV": {"r²SCAN+rVV10": 144.7, "LDA": 158.5, "HSE06-D3(BJ)": 129.2}, "upward_force_left_on_the_upper_layer_eV_per_A_per_cell": {"HSE06-D3(BJ)": -0.081}}, "eclipsed": {"sites": "AbA AbC", "energy_over_the_first_hollow_meV_per_cell": {"r²SCAN+rVV10": 51.2, "optB86b-vdW": 50.91, "LDA": 41.65, "HSE06-D3(BJ)": 80.96}, "spacing_A": {"r²SCAN+rVV10": 3.994, "rev-vdW-DF2": 3.919, "optB86b-vdW": 3.912, "LDA": 3.894}, "potential's_step_mV": {"r²SCAN+rVV10": 82.5, "rev-vdW-DF2": 104.2, "optB86b-vdW": 108.0, "LDA": 79.3, "HSE06-D3(BJ)": 81.3}, "upward_force_left_on_the_upper_layer_eV_per_A_per_cell": {"HSE06-D3(BJ)": -0.069}}}, "sliding_between_the_hollows": {"change_in_the_step_from_the_first_to_the_second_mV": {"r²SCAN+rVV10": -0.7, "rev-vdW-DF2": 0.5, "optB86b-vdW": 0.1, "LDA": -3.0, "HSE06-D3(BJ)": -0.9}, "half_the_change_in_polarisation_pC_per_m": {"r²SCAN+rVV10": 0.003, "rev-vdW-DF2": 0.002, "optB86b-vdW": 0.0, "LDA": 0.013, "HSE06-D3(BJ)": 0.004}, "methods_agree_on_that_change's_sign": "too small to tell in some", "methods_agree_on_the_lower_hollow": "yes", "barrier_from_the_lower_hollow_meV_per_cell": {"r²SCAN+rVV10": 13.24, "LDA": 14.68}, "barrier_from_the_lower_hollow_meV_per_A2": {"r²SCAN+rVV10": 1.205, "LDA": 1.388}, "barrier_from_the_higher_hollow_meV_per_cell": {"r²SCAN+rVV10": 5.97, "LDA": 4.12}, "largest_shear_stress_out_of_the_lower_hollow_MPa": {"r²SCAN+rVV10": 265.0, "optB86b-vdW": 268.0, "LDA": 296.0}}, "r²SCAN+rVV10_along_the_long_diagonal": {"shift_from_the_eclipsed_stacking_A": [0.0, 1.028, 2.056, 2.57, 3.084, 3.599, 4.113, 5.141], "energy_meV_per_cell": [51.2, 31.67, 0.0, 6.52, 12.91, 11.28, 7.27, 33.06], "spacing_A": [3.994, 3.769, 3.46, 3.511, 3.578, 3.557, 3.506, 3.781], "potential's_step_mV": [82.5, 111.8, 162.4, 153.3, 144.7, 151.1, 161.8, 113.2]}, "r²SCAN+rVV10_structure_in_the_first_hollow": {"cell_A": [[3.0844, -1.7808, 0.0], [3.0844, 1.7808, 0.0], [0.0, 0.0, 24.0]], "fractional_positions": {"Te": "0.0000 0.0000 0.2956; 0.0000 0.0000 0.4447", "Mo": "0.3333 0.3333 0.3701", "Cl": "0.3333 0.3333 0.5888; 0.0000 0.0000 0.7044", "Mg": "0.6667 0.6667 0.6466"}}, "run_times": ["r²SCAN+rVV10 relaxation in VASP, 15 runs (3 to 6 atoms): 29 to 340 s each on 8 vCPUs (AMD EPYC, Intel Xeon).", "r²SCAN+rVV10 relaxation in VASP, 6 runs (6 atoms): 262 to 459 s each on 16 vCPUs (AMD EPYC, Intel Xeon).", "r²SCAN+rVV10 single point and bands in VASP, 2 runs (6 atoms): 138 to 176 s each on 16 vCPUs (AMD EPYC).", "r²SCAN+rVV10 single points in VASP, 2 runs (6 atoms): 422 to 524 s each on 8 vCPUs (AMD EPYC, Intel Xeon).", "rev-vdW-DF2 relaxation in VASP, 18 runs (3 to 6 atoms): 28 to 317 s each on 8 vCPUs (AMD EPYC, Intel Xeon).", "rev-vdW-DF2 single point and bands in VASP, 2 runs (6 atoms): 130 to 189 s each on 8 vCPUs (AMD EPYC).", "rev-vdW-DF2 single point and bands with spin–orbit coupling in VASP, 2 runs (6 atoms): 397 to 475 s each on 16 vCPUs (Intel Xeon).", "rev-vdW-DF2 single points in VASP, 2 runs (6 atoms): 232 to 247 s each on 8 vCPUs (AMD EPYC, Intel Xeon).", "optB86b-vdW relaxation in VASP, 18 runs (3 to 6 atoms): 23 to 262 s each on 8 vCPUs (AMD EPYC, Intel Xeon).", "optB86b-vdW single point and bands in VASP, 2 runs (6 atoms): 123 to 186 s each on 8 vCPUs (AMD EPYC).", "optB86b-vdW single points in VASP, 2 runs (6 atoms): 217 to 282 s each on 8 vCPUs (AMD EPYC, Intel Xeon).", "LDA relaxation in VASP, 18 runs (3 to 6 atoms): 13 to 221 s each on 8 vCPUs (AMD EPYC, Intel Xeon).", "LDA single point and bands in VASP, 2 runs (6 atoms): 76 to 87 s each on 8 vCPUs (AMD EPYC).", "LDA single points in VASP, 2 runs (6 atoms): 162 to 207 s each on 8 vCPUs (AMD EPYC, Intel Xeon).", "HSE06-D3(BJ) single point in VASP, 4 runs (6 atoms): 646 to 1,488 s each on 32 vCPUs (AMD EPYC, Intel Xeon).", "r²SCAN+rVV10 single points with spin in VASP, 2 runs (6 atoms): 233 to 341 s each on 8 vCPUs (AMD EPYC).", "r²SCAN+rVV10 single points of the layers, together and alone, in VASP, 2 runs (6 atoms): 156 to 246 s each on 8 vCPUs (AMD EPYC, Intel Xeon)."]}